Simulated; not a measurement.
{"formula": "Li3PO4", "space_group": "Pmn2_1", "property": "point defect", "of": {"defect": "F on O's site", "site": ["O", "2a", 0, 0.8198, 0.8285]}, "method": {"name": "DD-RSH-CAM supercell at one k-point, with the atoms held where r²SCAN left them after a search in PBEsol, and corrected for its size", "program": "VASP 6.6.1, with our DFT code for the band gap and the permittivities, and pydefect 0.10.1 for the correction", "known_error": "Seventeen donors' levels were 0.19 eV from measured ones on average, but the six deeper than 0.1 eV were 0.4 off and the worst 1.7."}, "notes": ["Charges from +1 to −1 were calculated, in a supercell of 128 atoms whose images lie 11.4 Å apart. There, at one mean-value k-point, away from Γ, VASP relaxed twelve defect structures with PBEsol, and then, with r²SCAN, the best at each charge that the defect held. A relaxation stops, often at its first step in the second functional, once it is predicted to gain under 4 meV more in the first or 8 meV in the second, and that gain is counted. One that runs out of steps may have up to 50 meV left. The size correction (after Kumagai and Oba) uses a static permittivity of 5.0 to 5.7 by axis. Of three sites it is on the one that is lowest at a charge of +1, by 0.03 and 0.04 eV in PBEsol. Its other charges were started only there, and on another site its levels may differ.", "Only the nearest neighbours are listed, so longer bonds may be left out.", "In our tests on nine oxides of Zn, Cd or main-group metals, DD-RSH-CAM's gap was always wider than the measured one, by 0.7 eV on average. So this gap may be too wide, and levels may lie nearer one edge or both than is given.", "The remaining notes are on the crystal's structure and ground state.", "The gap in r²SCAN is typically 20 to 30% too narrow, by our tests."], "caution": "Some of these results are doubtful; see the notes after them.", "structure": {"cell": {"a": 6.086, "b": 5.213, "c": 4.83}, "sites": [["Li", "2a", 0, 0.1581, 0], ["Li", "4b", 0.2473, 0.3272, 0.5009], ["P", "2a", 0, 0.8254, 0.509], ["O", "2a", 0, 0.1065, 0.4072], ["O", "2a", 0, 0.8198, 0.8285], ["O", "4b", 0.2082, 0.6865, 0.4026]], "relaxed_in": "r²SCAN", "starting_structure": "a measured one from the Crystallography Open Database"}, "values": {"host_band_gap_eV": 10.94, "stable_charges": [1, -1], "transition_levels": [{"charges": "+1/-1", "above_valence_band_eV": 7.25, "below_conduction_band_eV": 3.68}]}, "ground_state": {"method": "r²SCAN", "program": "our DFT code", "energy_above_hull_meV_per_atom": 0, "magnetic_order": "none"}, "notes_on_the_results": {"notes": ["VASP then ran DD-RSH-CAM on three of the defect's structures and on the perfect cell, with the atoms held. Those are the states that were stable in r²SCAN or might become so, and the hybrid hasn't tested any other charge. The valence-band top is the perfect cell's highest level, moved by r²SCAN's step from its k-point to the true top, and the gap of 10.9 eV is DD-RSH-CAM's by our DFT code. DD-RSH-CAM's share of exact exchange falls from 100% at short range to 41% at long range, which is the inverse of the crystal's electronic permittivity, and is half way between at 0.3 Å.", "As the Fermi level rises through the gap, the defect's charge goes from +1 to −1. (+1/−1) lies 7.25 eV above the valence-band top and 3.68 eV below the conduction-band bottom. It takes more than one electron at once (negative U), and there the charge 0 lies 0.29 eV higher.", "Counting from the valence-band top, the study from r²SCAN's energies, in HSE06's gap of 8.0 eV, has (+1/−1) at 5.08 eV. That puts (+1/−1) 2.94 eV below HSE06's conduction-band bottom.", "At a charge of +1, it has 1 P at 1.67 Å and 3 Li at 2.07 to 2.17 Å, where O had 1 P at 1.54 Å and 3 Li at 1.91 to 1.95 Å. At a charge of −1, it has 3 Li at 1.71 to 1.80 Å, where O had 1 P at 1.54 Å and 3 Li at 1.91 to 1.95 Å (of which 1 P is now 2.90 Å away), and lies 0.6 Å off the site, and one P atom has moved 0.8 Å away from the defect's site.", "At a charge of −1, DD-RSH-CAM leaves a force of 1.6 eV/Å, net of any in the perfect cell, on an atom, so that state might gain up to some tenths of an eV by relaxing."]}, "run_times": {"this_property": ["Our DFT code, r²SCAN DFPT permittivity and Born charges with their ground state (16 atoms, 72 k-points, further k-points of its own for the field's response): 19 s on 4 vCPUs (Intel Xeon 6975P-C).", "Our DFT code, RPA@r²SCAN dielectric matrix at one q-point with its ground state (16 atoms, 4 k-points, 639 empty bands, 150 eV screening cutoff): 12 s on 16 vCPUs (AMD EPYC).", "Our DFT code, DD-RSH-CAM single point (16 atoms, 36 k-points): 17 s on 16 vCPUs (AMD EPYC).", "Our DFT code, DD-RSH-CAM's screened stand-in single point with band energies (16 atoms, 36 k-points, bands at 4 k-points): 31 s on 16 vCPUs (AMD EPYC).", "Our DFT code, r²SCAN single point (16 atoms, 72 k-points): 5 s on 4 vCPUs (AMD EPYC 9R45).", "Our DFT code, HSE06 single point with band energies (16 atoms, 36 k-points, bands at 4 k-points): 35 s on 16 vCPUs (AMD EPYC).", "Our DFT code, r²SCAN single point with band energies (16 atoms, 108 k-points, bands at 4 k-points): 9 s on 4 vCPUs (AMD EPYC).", "Our DFT code, r²SCAN DFPT Γ-point phonons, permittivity and Born charges with their ground state (16 atoms, 72 k-points, further k-points of its own for the field's response): 23 s on 16 vCPUs (AMD EPYC).", "pydefect, finite-size charge corrections, 13 runs: 2 to 3 s each on 4 vCPUs, summing to 28 s.", "Its runs, timed or not, include those on the perfect crystal, and the semilocal search for the defect's structures."]}}